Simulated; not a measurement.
{"formula": "ZrNbSi", "space_group": "Pnma", "property": "Bader charges", "method": {"name": "r²SCAN, with Bader's analysis of the density", "program": "our DFT code", "known_error": "In our tests on over 100 crystals, our DFT code's and VASP's mean charges of an element differed by 0.01 e in the median, and by about 0.3 e at most, in perchlorates, where our DFT code's match a calculation with all the electrons."}, "notes": ["A Bader charge is not an oxidation state: in a salt it's usually smaller, and in an alloy it also counts how the atoms share the space.", "Our own script averages the atoms' charges, and gives any maximum of the density on a bond between two like atoms of a non-metal or metalloid to those atoms.", "Electrons between the atoms, as in an electride, count as an atom's unless the density has a maximum there."], "values": {"mean_charges_e": {"Zr": 1.37, "Nb": 0.32, "Si": -1.69}, "mean_basin_volumes_Å3": {"Zr": 15.2, "Nb": 17.7, "Si": 21.3}}, "structure": {"cell": {"a": 7.007, "b": 3.639, "c": 8.498}, "sites": [["Zr", "4c", 0.0461, 0.25, 0.1667], ["Nb", "4c", 0.1305, 0.25, 0.5589], ["Si", "4c", 0.2516, 0.25, 0.8605]], "relaxed_in": "r²SCAN", "starting_structure": "a calculated one from the Open Quantum Materials Database"}, "ground_state": {"method": "r²SCAN", "program": "our DFT code", "energy_above_hull_meV_per_atom": 0, "magnetic_order": "none"}, "run_times": {"this_property": ["Our DFT code, r²SCAN single point with Bader charges (12 atoms, 400 k-points): 41 s on 4 vCPUs (AMD EPYC)."]}}